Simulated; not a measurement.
{"formula": "RbKCdO2", "space_group": "I4mm", "property": "relaxed structure and formation energy", "method": {"name": "r²SCAN", "program": "dft", "known_error": "On oxides and halides in our tests, it missed measured formation enthalpies by 0.07 eV per atom and volumes by 1% on average. Its competing phases and elements may have used any of our builds. Put on one zero, their energies agreed within 0.13 meV per atom in nine of ten, but about one magnetic run in fifty ended in another state."}, "notes": ["A learned potential took the relaxation's first steps, and DFT finished it. No distortion of lower symmetry was looked for, except any that an order of spins or orbitals brings, so the crystal may be unstable against one.", "The hull is built from a list of measured and predicted phases of these elements, in the same method. Most of those were relaxed by a learned potential and then loosely by DFT, which in a few left the potential's cell as it was.", "A label such as O1 counts that element's sites, in the structure's order.", "The formation energy is relative to bcc Rb, bcc K, hcp Cd and O₂ molecules.", "Our list of phases has no other structure of this formula, so none was compared.", "The gap of an oxide of Zn, Cd, In or tetravalent Sn in r²SCAN is often half the real one."], "values": {"formation_energy_eV_per_atom": -1.211, "energy_above_hull_meV_per_atom": 61, "cohesive_energy_eV_per_atom": 2.88, "band_gap_eV": 2.08, "gap_is_direct": true, "least_direct_gap_eV": 2.08, "density_g_per_cm3": 3.91, "volume_Å3_per_atom": 22.87, "magnetic_order": "none", "dimensions_of_bonding": 3, "is_polar": true, "nearest_neighbours_Å": {"Cd–O": 1.96, "Rb–O": 2.74, "K–O": 2.75}, "neighbours": {"Rb": "5 O (1 at 2.74 and 4 at 2.87 Å) [RbO₅ square pyramid]", "K": "5 O (1 at 2.75 and 4 at 2.87 Å) [KO₅ square pyramid]", "Cd": "2 O at 1.96 Å (180° apart)", "O1": "1 Cd at 1.96 Å, 1 K at 2.75 Å and 4 Rb at 2.87 Å", "O2": "1 Cd at 1.96 Å, 1 Rb at 2.74 Å and 4 K at 2.87 Å"}, "shortest_distances_of_other_pairs_Å": {"Rb–K": 3.61, "K–Cd": 3.74, "Rb–Cd": 3.75, "Rb–Rb": 4.0, "K–K": 4.0, "Cd–Cd": 4.0}, "lowest_mixture_of_other_formulas": [{"formula": "K2CdO2", "space_group": "Pbcn", "share_of_atoms": 0.5, "formation_energy_eV_per_atom": -1.298, "structure_is_from": "the Materials Project"}, {"formula": "Rb2CdO2", "space_group": "Pbcn", "share_of_atoms": 0.5, "formation_energy_eV_per_atom": -1.246, "structure_is_from": "the Materials Project"}], "energy_above_that_mixture_meV_per_atom": 61}, "structure": {"cell": {"a": 3.998, "c": 14.307}, "sites": [["Rb", "2a", 0, 0, 0], ["K", "2a", 0, 0, 0.3432], ["Cd", "2a", 0, 0, 0.6718], ["O", "2a", 0, 0, 0.5352], ["O", "2a", 0, 0, 0.8086]], "relaxed_in": "r²SCAN", "before_relaxation": {"source": "a calculated one from the Open Quantum Materials Database", "space_group": "I4mm", "cell": {"a": 3.993, "c": 14.348}, "sites": [["Rb", "2a", 0, 0, 0], ["K", "2a", 0, 0, 0.34], ["Cd", "2a", 0, 0, 0.6702], ["O", "2a", 0, 0, 0.5323], ["O", "2a", 0, 0, 0.8085]]}}, "notes_on_the_results": {"notes": ["No moments survive from a start with parallel spins.", "The band gap is direct, at Γ."]}, "run_times": {"relaxation_and_ground_state": ["The learned potential PET-MAD, first guess at the structure, which DFT may not use (5 atoms): 10 s on 4 vCPUs (Intel Xeon).", "r²SCAN single point, 2 runs (5 atoms): 10 s (72 k-points, spin-polarised) and 11 s (400 k-points) on 4 vCPUs (Intel Xeon).", "r²SCAN relaxation (5 atoms, 72 k-points, 5 steps): 8 s on 4 vCPUs (Intel Xeon).", "r²SCAN single point with band energies, 2 runs (5 atoms, 72 k-points): 5 s (bands at 3 k-points) and 17 s (bands at 60 k-points) on 4 vCPUs (Intel Xeon).", "Together these used 4.1 vCPU-minutes."]}}